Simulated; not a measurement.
{"formula": "CaFeIrSi2", "space_group": "I-4m2", "property": "orbital make-up of the electronic states", "method": {"name": "r²SCAN, with Löwdin's projections of the states", "program": "our DFT code", "known_error": "In our tests on 61 crystals, our DFT code and VASP agreed within 0.05 eV on a centre and 1 point on a share nine times in ten, but another choice of orbitals often changes a share by 10 to 60% of itself, and typically moves a centre by 0.1 eV, or by 0.3 for an early metal's d and 0.7 for a metal's p."}, "notes": ["Our DFT code projects the states on free atoms' orbitals, made orthogonal by Löwdin's method, and our own script averages over energy, so counts and shares are approximate.", "A shell's centre is the mean energy of the middle 80% of its filled states, over all its element's atoms, and its marks are the means around their 10% and 90% points. Its count includes its share of the bonds, so a formally empty shell has one too.", "Energies are from the Fermi level, and states are counted down to −12 eV, or −17 for Si 3p. A shell may have gaps between its marks, so its centre is a mean and needn't be a level. Weight in a distant band can pull a mark far out, and the centre too.", "Densities of states are of both spins, and are converged to about 5%, except beside narrow peaks and in dips. Those at the Fermi level are averaged over about 0.1 eV, so beside a steep edge they take in its tail.", "The rest of the states lies in shells that aren't named, such as most elements' outer s, or in no orbital, as between the atoms. Most metals' empty p shells aren't projected on, so their neighbours' counts and shares take in part of that weight.", "The empty d shell of Ca is projected on for the shares, and not for the counts.", "The d shell of Ca is wide enough to take in part of the neighbours' states, so its weight at the Fermi level can be too high.", "These states are calculated without spin–orbit coupling, which would split Ir 5d.", "The remaining notes are on the crystal's structure and ground state.", "r²SCAN puts the magnetic metals Cr, Fe and Co too low in energy beside many of their compounds, so one that has been made can seem unstable, most of all where that element is among its competing phases.", "r²SCAN can give a metal moments that are too large, or that the real one lacks, and can choose the wrong order."], "caution": "The crystal's structure or ground state is in some doubt; see the notes after the results.", "structure": {"cell": {"a": 4.008, "c": 10.112}, "sites": [["Ca", "2a", 0, 0, 0], ["Fe", "2c", 0, 0.5, 0.25], ["Ir", "2d", 0, 0.5, 0.75], ["Si", "4e", 0, 0, 0.375]], "relaxed_in": "r²SCAN", "starting_structure": "a calculated one, made by putting other elements into a structure from the Materials Project or the Crystallography Open Database and relaxing it with the learned potential PET-OMat"}, "values": {"filled_shells": {"Fe 3d": {"electrons_per_atom": 6.9, "centre_eV": -2.37, "lower_mark_eV": -4.4, "upper_mark_eV": -0.6}, "Ir 5d": {"electrons_per_atom": 8.2, "centre_eV": -3.56, "lower_mark_eV": -5.8, "upper_mark_eV": -1.3}, "Si 3p": {"electrons_per_atom": 3.2, "centre_eV": -3.72, "lower_mark_eV": -6.5, "upper_mark_eV": -1.0}}, "states_at_the_fermi_level_per_eV_per_atom": 0.38, "mean_states_per_eV_per_atom_in_ranges_from_the_fermi_level": {"−1.5 to 0 eV": 0.61, "−0.3 to 0 eV": 0.46, "0 to 0.3 eV": 0.43, "0 to 1.5 eV": 0.54}, "shares_at_the_fermi_level_percent": {"Fe 3d": 48, "Si 3p": 16, "Ir 5d": 15, "Ca 3d": 11, "the rest": 10}, "states_at_the_fermi_level_per_eV_per_atom_of_its_element": {"Ca 3d": 0.21, "Fe 3d": 0.9, "Ir 5d": 0.29, "Si 3p": 0.15}}, "ground_state": {"method": "r²SCAN", "program": "our DFT code", "energy_above_hull_meV_per_atom": 23, "magnetic_order": "antiferromagnetic"}, "notes_on_the_results": {"notes": ["Within 1.5 eV of the Fermi level the density of states, per eV and atom and averaged over about 0.1 eV, is highest (0.72) at −1.00 eV. Within 1.5 eV of the Fermi level it is lowest (0.36) at +0.05 eV.", "The remaining notes are on the crystal's structure and ground state.", "In its magnetic order, a distortion strains the crystal by up to 0.6% and shifts atoms by up to 0.02 Å, which is averaged out in the structure that is given."]}, "run_times": {"this_property": ["Our DFT code, r²SCAN single point with density of states, 2 runs (10 atoms, 500 k-points, 2,916-point k-mesh for the density of states, spin-polarised): 1.7 to 2.6 min each on 16 vCPUs (AMD EPYC).", "Of these, the runs added for the analysis of the shells (methods run: r²SCAN) used 27 vCPU-minutes.", "Of these, the runs added for the analysis of the Fermi level (methods run: r²SCAN) used 41 vCPU-minutes.", "A calculation may also rest on runs that weren't added for it."]}}